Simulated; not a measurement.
{"formula": "Cs2RbAsCl6", "space_group": "Fm-3m", "property": "effective masses", "method": {"name": "r²SCAN+rVV10 without spin–orbit coupling or phonons, as the bare bands' conductivity masses, averaged over each edge's carriers at 300 K", "program": "The DFT code and BoltzTraP2 26.3.1", "known_error": "In our tests against HSE06 with spin–orbit coupling, r²SCAN's mean masses were 8% off for the electrons of 12 semiconductors and 13% off for the holes of nine, which were mostly too light."}, "notes": ["The distance to the next band is the least at one k-point, among the states within 0.1 eV of the edge.", "The remaining notes are on the crystal's structure and ground state.", "The gap of a halide in r²SCAN+rVV10 is typically 25 to 35% too narrow, by our tests."], "structure": {"cell": {"a": 11.025}, "sites": [["Cs", "8c", 0.25, 0.25, 0.25], ["Rb", "4a", 0, 0, 0], ["As", "4b", 0.5, 0.5, 0.5], ["Cl", "24e", 0.2747, 0, 0]], "relaxed_in": "r²SCAN+rVV10", "starting_structure": "a calculated one from the Open Quantum Materials Database"}, "values": {"electron_mass_mₑ": 0.79, "electron_density_of_states_mass_mₑ": 1.8, "effective_density_of_conduction_states_at_300_K_per_cm3": 6.1e+19, "conduction_bottom_at": "L", "distance_to_the_next_conduction_band_eV": 0.34, "hole_mass_mₑ": 1.5, "hole_density_of_states_mass_mₑ": 3.5, "effective_density_of_valence_states_at_300_K_per_cm3": 1.6e+20, "valence_top_at": "L", "distance_to_the_next_valence_band_eV": 1.07}, "ground_state": {"method": "r²SCAN+rVV10", "program": "dft", "energy_above_hull_meV_per_atom": 54, "magnetic_order": "none"}, "run_times": {"this_property": ["r²SCAN+rVV10 single point with band energies (10 atoms, 3×3×3 k-mesh, bands at 16 k-points): 12 s on 4 vCPUs (Intel Xeon).", "r²SCAN+rVV10 single point with band energies, 4 runs (10 atoms, 3×3×3 k-mesh): from 4 s (bands at 147 k-points) to 21 s (bands at 320 k-points) on 16 vCPUs, summing to 53 s.", "BoltzTraP2, band interpolation and Boltzmann transport (10 atoms, 4 bands, 219 irreducible k-points): 4 s on 4 vCPUs (Intel Xeon).", "Together these used 15 vCPU-minutes."]}}